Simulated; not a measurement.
{"formula": "AlAs", "space_group": "F-43m", "property": "the elastic constants, and the bulk, shear and Young's moduli", "method": {"name": "small strains, starting from the crystal as relaxed in PBE+D3", "program": "our DFT code", "run_in": "PBE+D3", "as_run": ["Our DFT code strained the relaxed crystal, in PBE+D3."], "in_general": "The cell is strained slightly along each independent direction, its atoms are relaxed, and the elastic constants are read from the stresses, in the ground state's own method and magnetic order. The moduli are Hill's means for a dense polycrystal at 0 K. They say how a perfect crystal gives at first, and nothing of when it yields or breaks. Our DFT code, VASP or ABINIT gives the forces and stresses, and our own scripts fit the constants to them. Outside our DFT code they also relax the atoms, and they correct VASP's stress for its cutoff."}, "notes": ["Our DFT code strained the relaxed crystal, in PBE+D3."], "values": {"bulk_modulus_in_GPa": 73, "shear_modulus_in_GPa": 41, "Young's_modulus_in_GPa": 103}, "structure": {"cell": {"a": 5.665}, "sites": [["Al", "4a", 0, 0, 0], ["As", "4c", 0.25, 0.25, 0.25]], "relaxed_in": "PBE+D3", "starting_structure": "a measured one from the Crystallography Open Database"}, "notes_on_the_results": {"notes": ["Elastic constants in GPa (atoms relaxed under strains of about 1%): C₁₁ = 109, C₁₂ = 55.0, C₄₄ = 53.2.", "A polycrystal, by Hill's mean: bulk modulus 73.0 GPa, shear modulus 40.6 GPa, Young's modulus 103 GPa, Poisson's ratio 0.27."]}, "run_times": {"this_calculation": ["Our DFT code, PBE+D3 relaxation in a fixed cell for the elastic constants, 2 runs (2 atoms, 7×7×7 k-mesh, 3 steps): 3 to 9 s each on 4 vCPUs (Intel Xeon)."]}}